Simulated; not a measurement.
{"series": "Mn adatoms on Ir(111), under strain", "what_changes": "the biaxial strain", "about": "These values are gathered from the members' own records, and the series may have further members that aren't given here. A pair of members is compared in the methods that have both. The methods disagree on it if two put it in opposite orders, each by more than any stated margin, and it's otherwise too close to tell if one is within that margin. Signs are counted likewise. A percentage is null where the mean size is within the margin. Agreement between methods doesn't show that they're right.", "quantities": [{"quantity": "barrier for hopping, in the easiest direction, in eV", "methods_and_checks": [{"for": ["3% of biaxial compression", "1.5% of biaxial compression", "1.5% of biaxial tension", "3% of biaxial tension"], "about": "Plane-wave PAW in the DFT code. Sites and paths were searched on a learned potential that was corrected to each member's first method, and were converged in every semilocal one, while any hybrid's values are single points. A barrier for hopping is the highest saddle on the lowest route that was found from the adatom's lowest site to a copy of it, less that site's energy. On flat faces, mostly of metals, r²SCAN+rVV10's barriers have a median error of 26% against 87 measurements, which misses our mark of 20%. No strained, capped, alloyed or partly covered metal was among them."}, {"for": ["no strain"], "about": "Plane-wave PAW in the DFT code. Sites and paths were searched on a learned potential that was corrected to each member's first method, and were converged in every semilocal one, while any hybrid's values are single points. A barrier for hopping is the highest saddle on the lowest route that was found from the adatom's lowest site to a copy of it, less that site's energy. On flat faces, mostly of metals, r²SCAN+rVV10's barriers have a median error of 26% against 87 measurements, which misses our mark of 20%."}], "members": [{"member": "3% of biaxial compression", "r²SCAN+rVV10": 0.149, "PBEsol": 0.17, "RPBE": 0.145}, {"member": "1.5% of biaxial compression", "r²SCAN+rVV10": 0.164, "PBEsol": 0.191, "RPBE": 0.16}, {"member": "no strain", "r²SCAN+rVV10": 0.18, "PBEsol": 0.213, "RPBE": 0.177}, {"member": "1.5% of biaxial tension", "note": "Its own record lists a doubt.", "r²SCAN+rVV10": 0.199, "PBEsol": 0.238, "RPBE": 0.197}, {"member": "3% of biaxial tension", "note": "Its own record lists a doubt.", "r²SCAN+rVV10": 0.221, "PBEsol": 0.271, "RPBE": 0.222}], "agreement": {"margin": 0.02, "all methods": {"on_each_member's_sign": {"agree": 5, "disagree": 0}, "on_each_pair's_order": {"agree": 7, "disagree": 0, "too_close_to_tell": 3}}, "PBEsol against r²SCAN+rVV10": {"on_each_member's_sign": {"agree": 5, "disagree": 0}, "on_each_pair's_order": {"agree": 7, "disagree": 0, "too_close_to_tell": 3}, "mean_difference": 0.034, "mean_absolute_difference_as_percent_of_the_mean_size": 18.6, "mean_absolute_difference_in_changes_between_members_as_percent_of_their_mean_size": 39.1}, "RPBE against r²SCAN+rVV10": {"on_each_member's_sign": {"agree": 5, "disagree": 0}, "on_each_pair's_order": {"agree": 7, "disagree": 0, "too_close_to_tell": 3}, "mean_difference": -0.0024, "mean_absolute_difference_as_percent_of_the_mean_size": 1.5, "mean_absolute_difference_in_changes_between_members_as_percent_of_their_mean_size": 6.7}}}, {"quantity": "adsorption energy, in eV", "methods_and_checks": ["Plane-wave PAW in the DFT code. Sites and paths were searched on a learned potential that was corrected to each member's first method, and were converged in every semilocal one, while any hybrid's values are single points. An adsorption energy is from the clean slab and the free atom, and is negative where the atom binds. Against 26 measured adsorption energies of metal atoms, nearly all on metals, r²SCAN+rVV10's median error is 26% (0.53 eV; always guessing the measured median gives 15%), and it binds too strongly in 21. That misses our mark of 10%."], "members": [{"member": "3% of biaxial compression", "r²SCAN+rVV10": -3.806, "PBEsol": -4.029, "RPBE": -3.165}, {"member": "1.5% of biaxial compression", "r²SCAN+rVV10": -3.898, "PBEsol": -4.131, "RPBE": -3.227}, {"member": "no strain", "r²SCAN+rVV10": -3.951, "PBEsol": -4.198, "RPBE": -3.285}, {"member": "1.5% of biaxial tension", "note": "Its own record lists a doubt.", "r²SCAN+rVV10": -4.038, "PBEsol": -4.288, "RPBE": -3.378}, {"member": "3% of biaxial tension", "note": "Its own record lists a doubt.", "r²SCAN+rVV10": -4.162, "PBEsol": -4.421, "RPBE": -3.501}], "agreement": {"margin": 0.02, "all methods": {"on_each_member's_sign": {"agree": 5, "disagree": 0}, "on_each_pair's_order": {"agree": 10, "disagree": 0}}, "PBEsol against r²SCAN+rVV10": {"on_each_member's_sign": {"agree": 5, "disagree": 0}, "on_each_pair's_order": {"agree": 10, "disagree": 0}, "mean_difference": -0.242, "mean_absolute_difference_as_percent_of_the_mean_size": 6.1, "mean_absolute_difference_in_changes_between_members_as_percent_of_their_mean_size": 10.4}, "RPBE against r²SCAN+rVV10": {"on_each_member's_sign": {"agree": 5, "disagree": 0}, "on_each_pair's_order": {"agree": 10, "disagree": 0}, "mean_difference": 0.66, "mean_absolute_difference_as_percent_of_the_mean_size": 16.6, "mean_absolute_difference_in_changes_between_members_as_percent_of_their_mean_size": 7.7}}}]}